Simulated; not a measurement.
{"formula": "Cu2CrSe4", "space_group": "I-42m", "property": "spin–orbit splittings at the band edges", "method": {"name": "r²SCAN with spin–orbit coupling", "program": "dft", "known_error": "In our tests on 11 semiconductors with no atom heavier than tellurium, r²SCAN's split-off energies were typically 5% under the measured ones (in Carrier and Wei, arXiv:cond-mat/0403409), while its gaps are usually too narrow, and its spin splittings have had only one test against measurement (Sakano et al., arXiv:1205.3005)."}, "notes": ["The bands, and so the gap, were made self-consistent with spin–orbit coupling, with no atom moved.", "Coordinates of k are in the reciprocal axes of the conventional cell.", "The remaining notes are on the crystal's structure and ground state.", "r²SCAN+rVV10 puts Cu's and Ag's filled d levels too high, so such a compound's gap is typically 0.6 to 1.1 eV too narrow, and can close."], "values": {"r²SCAN_gap_without_the_coupling_eV": 0.22, "r²SCAN_gap_with_the_coupling_eV": 0.21, "valence_top_at": "zone-boundary point k = (0.5, 0.5, 0)", "conduction_bottom_at": "zone-boundary point k = (0, 0, 1)", "valence_spin_splitting_meV": 0, "valence_spin_splitting_coefficient_α_eV_Å": "under 0.05", "conduction_spin_splitting_meV": 0, "conduction_spin_splitting_coefficient_α_eV_Å": "under 0.05"}, "structure": {"cell": {"a": 5.379, "c": 10.548}, "sites": [["Cu", "4c", 0, 0.5, 0], ["Cr", "2a", 0, 0, 0], ["Se", "8i", 0.2344, 0.2344, 0.132]], "relaxed_in": "r²SCAN+rVV10", "starting_structure": "a guess, made by putting other elements into another crystal's structure, and relaxing or resizing it with learned potentials"}, "ground_state": {"method": "r²SCAN+rVV10", "program": "dft", "energy_above_hull_meV_per_atom": 144, "magnetic_order": "none"}, "notes_on_the_results": {"notes": ["Without the coupling, neither edge is a threefold level that lies clear of the other bands, so no split-off energy is given.", "Spins at the valence edge: the band's two branches lie within 1 meV of each other. Near the zone-boundary point k = (0.5, 0.5, 0) they have no splitting that is linear in k, or one with a coefficient under 0.05 eV Å. The fit gives about 0.042, which is too small to be resolved here.", "Spins at the conduction edge: the band's two branches lie within 1 meV of each other. Near the zone-boundary point k = (0, 0, 1) they have no splitting that is linear in k, or one with a coefficient under 0.05 eV Å. The fit gives about 0.007, which is too small to be resolved here."]}, "run_times": {"this_property": ["r²SCAN single point, 2 runs (7 atoms): 9 s (75 k-points) and 12 s (245 k-points) on 4 vCPUs (AMD EPYC).", "r²SCAN single point with band energies, 2 runs (7 atoms, 147 k-points): 10 s (bands at 7 k-points) and 20 s (bands at 92 k-points) on 4 vCPUs (AMD EPYC).", "r²SCAN+SOC single point with band energies (7 atoms, 5×5×5 k-mesh, with a search for the band edges over many further k-points): 23 s on 16 vCPUs (AMD EPYC).", "Together these used 9.5 vCPU-minutes."]}}